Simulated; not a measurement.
{"formula": "PaNCl", "space_group": "Pmmn", "property": "magnetic ground state among collinear orders", "method": {"name": "r²SCAN+rVV10", "program": "dft", "known_error": "On compounds of Ce, Yb and the actinides in our tests, it told rightly whether a magnet has a net moment or is an antiferromagnet in 29 of 41, and gave moments to 30 of 43 that have no magnetic order. Its competing phases and elements may have used any of our builds. Put on one zero, their energies agreed within 0.13 meV per atom in nine of ten, but about one magnetic run in fifty ended in another state."}, "notes": ["The moments are spins alone, and a site's is that within a sphere whose radius is about 0.4 of its atom's shortest bond.", "The values with spin–orbit coupling rest on a further run, with no atom moved and the spins started along c. All the others leave it out.", "Few compounds of Pa have been made, so a missing competing phase is likelier than usual.", "A partly filled 5f shell has several states in r²SCAN, and a calculation can end in one that is up to 0.1 eV per atom above the lowest, with another gap and another ranking of the magnetic orders.", "The moments on protactinium are the spins alone, without the orbital moment, which opposes the spin and is usually as large or larger. The real moments on protactinium, and their order, may be quite different, or they may vanish.", "r²SCAN puts the filled 5f levels of protactinium too high and the empty ones too low, so the real gap may be much wider than r²SCAN's, as it was by 1.5 to 2 eV in our tests of three dioxides.", "The ground state's two gaps alone don't show whether spin–orbit coupling has inverted the bands."], "caution": "Some of these results are doubtful; see the notes after them.", "values": {"magnetic_order": "ferromagnetic", "kind_of_order_is_decided_in_this_method": false, "net_moment_μB_per_formula_unit": 1.0, "magnetisation_T": 0.17, "site_moments_μB": {"Pa": 0.67, "N": -0.04}, "with_spin_orbit": {"sizes_of_spin_moments_μB": {"Pa": 0.6}, "net_spin_moment_μB_per_formula_unit": 0.93}, "without_it_on_the_same_k_points": {"sizes_of_spin_moments_μB": {"Pa": 0.67}, "net_spin_moment_μB_per_formula_unit": 1.0}}, "structure": {"origin_choice": 2, "cell": {"a": 3.973, "b": 4.005, "c": 8.515}, "sites": [["Pa", "2a", 0.25, 0.25, 0.1339], ["N", "2b", 0.25, 0.75, 0.0105], ["Cl", "2b", 0.25, 0.75, 0.633]], "relaxed_in": "r²SCAN+rVV10", "starting_structure": "a calculated one, made by putting other elements into a structure from the Materials Project or the Crystallography Open Database and relaxing it with the learned potential PET-OMat"}, "ground_state": {"method": "r²SCAN+rVV10", "program": "dft", "energy_above_hull_meV_per_atom": 146}, "notes_on_the_results": {"notes": ["By their coarse meshes of k-points, the list's energies can be several meV off.", "The crystal lies 146 meV per atom above another structure of this formula, one from OQMD in space group R-3m.", "The magnetic order is undecided, since the lowest states are too close to rank with confidence. One of them has opposed spins and no net moment, and the values are for another.", "This is the lowest state found from nine collinear starts. The list's distances and energies, per Pa, are from rougher runs with fewer k-points, on the structure relaxed from parallel spins. With the full k-points, and relaxed only where that promised a gain, the best other state lies 0.2 meV per Pa higher. The list leaves out further states, from +30 up."]}}